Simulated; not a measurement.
{"formula": "AgAu3InGa", "space_group": "P2_1/m", "property": "Bader charges", "method": {"name": "r²SCAN, with Bader's analysis of the density", "program": "our DFT code", "known_error": "In our tests on over 100 crystals, our DFT code's and VASP's mean charges of an element differed by 0.01 e in the median, and by about 0.3 e at most, in perchlorates, where our DFT code's match a calculation with all the electrons."}, "notes": ["Sites are numbered by element in the order of the structure's list, and are given only where an element's atoms differ by 0.05 e or more.", "A Bader charge is not an oxidation state: in a salt it's usually smaller, and in an alloy it also counts how the atoms share the space.", "Our own script averages the atoms' charges, and gives any maximum of the density on a bond between two like atoms of a non-metal or metalloid to those atoms.", "Electrons between the atoms, as in an electride, count as an atom's unless the density has a maximum there.", "The values leave out spin–orbit coupling."], "structure": {"cell": {"a": 7.26, "b": 3.779, "c": 8.574, "beta": 111.47}, "sites": [["Ag", "2e", 0.1174, 0.25, 0.1187], ["Au", "2e", 0.126, 0.25, 0.4517], ["Au", "2e", 0.5806, 0.25, 0.315], ["Au", "2e", 0.6249, 0.25, 0.9558], ["In", "2e", 0.1584, 0.25, 0.7898], ["Ga", "2e", 0.6625, 0.25, 0.6394]], "relaxed_in": "r²SCAN", "starting_structure": "a calculated one from the Alexandria database"}, "values": {"mean_charges_e": {"Ag": -0.01, "Au": -0.46, "In": 0.77, "Ga": 0.64}, "charges_of_unlike_sites_e": {"Au1": -0.51, "Au2": -0.48, "Au3": -0.41}, "mean_basin_volumes_Å3": {"Ag": 17.3, "Au": 20.6, "In": 16.9, "Ga": 13.3}}, "ground_state": {"method": "r²SCAN", "program": "our DFT code", "energy_above_hull_meV_per_atom": 74, "magnetic_order": "none"}, "run_times": {"this_property": ["Our DFT code, r²SCAN single point with Bader charges (12 atoms, 420 k-points): 15 s on 16 vCPUs (AMD EPYC)."]}}